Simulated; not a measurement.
{"formula": "MnAu7In2Sb2", "space_group": "I4/mmm", "property": "orbital make-up of the electronic states", "method": {"name": "r²SCAN, with Löwdin's projections of the states", "program": "our DFT code", "known_error": "In our tests on 61 crystals, our DFT code and VASP agreed within 0.05 eV on a centre and 1 point on a share nine times in ten, but another choice of orbitals often changes a share by 10 to 60% of itself, and typically moves a centre by 0.1 eV, or by 0.3 for an early metal's d and 0.7 for a metal's p."}, "notes": ["Our DFT code projects the states on free atoms' orbitals, made orthogonal by Löwdin's method, and our own script averages over energy, so counts and shares are approximate.", "A shell's centre is the mean energy of the middle 80% of its filled states, over all its element's atoms, and its marks are the means around their 10% and 90% points. Its count includes its share of the bonds, so a formally empty shell has one too.", "Energies are from the Fermi level, and states are counted down to −12 eV, or −17 for In 5s, In 5p, Sb 5s and Sb 5p. A shell may have gaps between its marks, so its centre is a mean and needn't be a level. Weight in a distant band can pull a mark far out, and the centre too.", "Densities of states are of both spins, and are converged to about 5%, except beside narrow peaks and in dips. Those at the Fermi level are averaged over about 0.1 eV, so beside a steep edge they take in its tail.", "The rest of the states lies in shells that aren't named, such as most elements' outer s, or in no orbital, as between the atoms. Most metals' empty p shells aren't projected on, so their neighbours' counts and shares take in part of that weight.", "These states are calculated without spin–orbit coupling, which would split Au 5d, In 5p and Sb 5p.", "The remaining notes are on the crystal's structure and ground state.", "r²SCAN can give a metal moments that are too large, or that the real one lacks, and can choose the wrong order."], "caution": "The crystal's structure or ground state is in some doubt; see the notes after the results.", "values": {"filled_shells": {"Mn 3d": {"electrons_per_atom": 5.4, "centre_eV": -3.75, "lower_mark_eV": -5.9, "upper_mark_eV": -2.4}, "Au 5d": {"electrons_per_atom": 9.7, "centre_eV": -4.96, "lower_mark_eV": -6.5, "upper_mark_eV": -3.2}, "In 5s": {"electrons_per_atom": 1.5, "centre_eV": -5.22, "lower_mark_eV": -8.1, "upper_mark_eV": -1.4}, "In 5p": {"electrons_per_atom": 1.9, "centre_eV": -3.23, "lower_mark_eV": -7.3, "upper_mark_eV": -0.5}, "Sb 5s": {"electrons_per_atom": 1.9, "centre_eV": -9.24, "lower_mark_eV": -11.2, "upper_mark_eV": -2.9}, "Sb 5p": {"electrons_per_atom": 3.3, "centre_eV": -3.36, "lower_mark_eV": -6.5, "upper_mark_eV": -0.6}}, "states_at_the_fermi_level_per_eV_per_atom": 0.41, "mean_states_per_eV_per_atom_in_ranges_from_the_fermi_level": {"−1.5 to 0 eV": 0.35, "−0.3 to 0 eV": 0.36, "0 to 0.3 eV": 0.41, "0 to 1.5 eV": 0.46}, "shares_at_the_fermi_level_percent": {"Sb 5p": 25, "In 5p": 22, "Au 5d": 17, "Mn 3d": 5, "In 5s": 3, "Sb 5s": 1, "the rest": 27}, "states_at_the_fermi_level_per_eV_per_atom_of_its_element": {"Mn 3d": 0.25, "Au 5d": 0.12, "In 5s": 0.077, "In 5p": 0.53, "Sb 5s": 0.037, "Sb 5p": 0.61}}, "structure": {"cell": {"a": 4.022, "c": 33.019}, "sites": [["Mn", "2a", 0, 0, 0], ["Au", "2b", 0, 0, 0.5], ["Au", "4e", 0, 0, 0.2952], ["Au", "8g", 0, 0.5, 0.0637], ["In", "4e", 0, 0, 0.3763], ["Sb", "4e", 0, 0, 0.212]], "relaxed_in": "r²SCAN", "starting_structure": "a calculated one from the Alexandria database"}, "ground_state": {"method": "r²SCAN", "program": "our DFT code", "energy_above_hull_meV_per_atom": 82, "magnetic_order": "antiferromagnetic"}, "notes_on_the_results": {"notes": ["Within 1.5 eV of the Fermi level the density of states, per eV and atom and averaged over about 0.1 eV, is highest (0.56) at +1.35 eV. Within 1.5 eV of the Fermi level it is lowest (0.29) at −1.15 eV.", "The remaining notes are on the crystal's structure and ground state.", "In its magnetic order, a distortion strains the crystal by up to 0.4%, which is averaged out in the structure that is given."]}, "run_times": {"this_property": ["Our DFT code, r²SCAN single point with density of states (24 atoms, 405 k-points, 2,304-point k-mesh for the density of states, spin-polarised): 17 min on 16 vCPUs (Intel Xeon)."]}}